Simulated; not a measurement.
{"formula": "PbTe", "space_group": "Fm-3m", "property": "point defect", "of": {"defect": "La on Pb's site"}, "method": {"name": "r²SCAN+rVV10 supercell at one k-point, searched from several starting structures in PBEsol, corrected for its size, and set against HSE06's band edges, with the energies of the states that are stable or nearly so from a larger supercell of 128 atoms", "program": "VASP 6.6.1, with our DFT code for the band edges and the permittivity, and pydefect 0.10.1 for the correction", "known_error": "Twenty donors' levels were 0.15 eV from measured ones on average, but the seven deeper than 0.1 eV were 0.4 off and the worst 1.4; formation energies were 0.5 eV off for Schottky and Frenkel pairs, nearly all in halides, and a like calculation of neutral oxygen vacancies was 0.8 eV off; those tests had no larger supercell."}, "notes": ["Charges from +1 to −1 were calculated, in a supercell of 54 atoms whose images lie 13.8 Å apart. There, at one mean-value k-point, away from Γ, VASP relaxed seven defect structures with PBEsol, and then, with r²SCAN+rVV10, the best at each charge that the defect held. A relaxation stops, often at its first step in the second functional, once it is predicted to gain under 4 meV more in the first or 8 meV in the second, and that gain is counted. One that runs out of steps may have up to 50 meV left. The size correction (after Kumagai and Oba) uses a static permittivity of over 200.", "Only the nearest neighbours are listed, so longer bonds may be left out.", "The remaining notes are on the crystal's structure and ground state.", "The ground state's two gaps alone don't show whether spin–orbit coupling has inverted the bands.", "Without spin–orbit coupling, the gap in r²SCAN+rVV10 of a compound of Pb, Bi or Po can be far wider than the real one, as it is in PbTe and Bi₂Te₃.", "With spin–orbit coupling a gap in r²SCAN+rVV10 is usually too narrow, unless the bands are inverted, so it needn't be nearer the real one than the gap without."], "caution": "Some of these results are doubtful; see the notes after them.", "structure": {"cell": {"a": 6.492}, "sites": [["Pb", "4a", 0, 0, 0], ["Te", "4b", 0.5, 0.5, 0.5]], "relaxed_in": "r²SCAN+rVV10", "starting_structure": "a measured one from the Crystallography Open Database"}, "values": {"host_band_gap_eV": 1.15, "stable_charges": [1, 0], "further_charges_may_be_stable": true, "transition_levels": [{"charges": "+1/0", "above_valence_band_eV": 1.15, "below_conduction_band_eV": 0.0, "kind": "shallow donor"}], "formation_energy_with_fermi_level_at_valence_band_top_eV": {"+1": -0.63, "0": 0.52}, "formation_energy_with_fermi_level_in_mid_gap_eV": -0.06, "growth_for_these_energies": {"favours_the_defect": "most", "chemical_potentials_from_elements_at_0_K_eV": {"La": -3.24, "Pb": 0.0}, "in_equilibrium_with": ["elemental Pb", "solid La₂Te₃ (structure by analogy)"]}}, "ground_state": {"method": "r²SCAN+rVV10", "program": "our DFT code", "energy_above_hull_meV_per_atom": 0, "magnetic_order": "none"}, "notes_on_the_results": {"notes": ["Aligned by the mean electrostatic potential, HSE06's valence-band top lies 0.13 eV below r²SCAN+rVV10's, and its conduction-band bottom 0.01 eV above r²SCAN+rVV10's, whose gap is 1.02 eV with the supercell's settings. These values leave out spin–orbit coupling, which narrows the ground state's gap by 0.93 eV. Unless it is said below, a deep level stays put while those edges move, so its depth changes by that edge's shift.", "With r²SCAN+rVV10, VASP also relaxed the states that are stable or nearly so in a larger supercell, of 128 atoms whose images lie 18.4 Å apart, and corrected them likewise. That changed their energies by +0.11 eV at +1. The results include those changes, while the structures and any other state's energy are the first cell's. Counting from the valence-band top, the first cell alone gave (+1/0) shallow, under 0.01 eV from the conduction-band bottom by a hydrogen-like model. A still larger cell might move the formation energy by up to as much again, either way.", "The level (+1/0) is shallow: no deeper state of its electron was found by a search that began in PBEsol, and a hydrogen-like model with a calculated band mass of 0.19 free-electron masses binds it by under 0.01 eV.", "At a charge of +1, it has 6 Te at 3.22 Å, where Pb had 6 Te at 3.25 Å.", "Where La has a partly filled d or f shell, its levels are less sure, since r²SCAN misplaces such a shell. At a charge of −1 the extra electrons spread widely from each of the search's usual starting structures that settled in PBEsol, whose conduction band lies too low. So three distorted starting structures were relaxed again at a k-point where that band lies 0.48 eV higher. None gave a settled structure with those electrons localised in the gap. A DX centre isn't ruled out.", "With the Fermi level less than 0.63 eV above the valence-band top its energy is below zero, so it would form until it had pushed the Fermi level back."]}, "run_times": {"this_property": ["Our DFT code, r²SCAN single point, 2 runs (2 atoms): 3 s (8×8×8 k-mesh) and 6 s (5×5×5 k-mesh) on 4 vCPUs (Intel Xeon).", "Our DFT code, r²SCAN single point with band energies, 3 runs (2 atoms): from 3 s (5×5×5 k-mesh, bands at 47 k-points) to 5 s (5×5×5 k-mesh, bands at 13 k-points) on 4 vCPUs, summing to 12 s.", "Our DFT code, HSE06 single point with band energies (2 atoms, 6×6×6 k-mesh, bands at 1 k-point): 8 s on 16 vCPUs (AMD EPYC).", "Our DFT code, r²SCAN DFPT Γ-point phonons, permittivity and Born charges with their ground state (2 atoms, 7×7×7 k-mesh, 11×11×11 k-mesh for the density and further k-points of its own for the field's response): 38 s on 4 vCPUs (AMD EPYC).", "Our DFT code, r²SCAN DFPT Γ-point phonons with their ground state (2 atoms, 11×11×11 k-mesh): 12 s on 4 vCPUs (AMD EPYC).", "pydefect, finite-size charge corrections, 7 runs: 2 s each on 4 vCPUs, summing to 14 s.", "Its runs, timed or not, include those on the perfect crystal, and any on an element, but not those behind its hull of competing phases."]}}